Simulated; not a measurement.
{"series": "AlH(CH3)Br* → Al(CH3)Br* + H*, on the clean faces of conductors", "what_changes": "the face", "about": "These values are gathered from the members' own records, and the series may have further members that aren't given here. A pair of members is compared in the methods that have both. The methods disagree on it if two put it in opposite orders, each by more than any stated margin, and it's otherwise too close to tell if one is within that margin. Signs are counted likewise. A percentage is null where the mean size is within the margin. Agreement between methods doesn't show that they're right.", "quantities": [{"quantity": "the reaction's energy, in eV", "methods_and_checks": ["Plane-wave PAW DFT. rev-vdW-DF2 made the structures and vibrations, from starts that learned potentials proposed, and r²SCAN+rVV10, optB88-vdW and RPBE are single points on those structures. optB88-vdW is close kin to rev-vdW-DF2, so their agreement shows little, and RPBE has no dispersion, so it binds large fragments too weakly. A star marks what is adsorbed. Each fragment is alone in its cell on a clean face, where a film that grows is crowded and rough. Energies are electronic, with no zero-point energy unless they say so. Against 9 binding energies of H, O and small molecules on Ru, Rh and Ir, derived from measurements, the mean absolute error was 0.33 eV (29% of the mean size) in rev-vdW-DF2, 0.49 (43%) in r²SCAN+rVV10, 0.33 (29%) in optB88-vdW and 0.29 (25%) in RPBE. In rev-vdW-DF2, all of them were too strong. RPBE's error is mostly that of NH₃ and two alkanes, which it binds too weakly or not at all. In rev-vdW-DF2, 7 differences between them of over 0.2 eV (0.61 on average) were 25% off, and 100% had the right sign. So rev-vdW-DF2 missed our pass mark (0.2 eV and 25%, with differences under 50% off and 85% right in sign). Trends between faces are barely tested. No measured case had a halogen, a precursor or a large ligand, or was on Mo or a compound. In all 26 whole reactions that were checked against tabulated enthalpies (of metal halides, carbonyls and RuO₄), all four methods put the way from the gaseous precursor to the film too far uphill, by a mean 1.6 to 1.9 eV a molecule (47% to 57% of the mean size). Their spread doesn't show this error, and how it's shared among the steps is unknown."], "members": [{"member": "Al₃Sc(111)", "rev-vdW-DF2": -0.37, "r²SCAN+rVV10": -0.41, "optB88-vdW": -0.37, "RPBE": -0.41}, {"member": "Al₃Ta(110)", "rev-vdW-DF2": 0.64, "r²SCAN+rVV10": 0.7, "optB88-vdW": 0.66, "RPBE": 0.61}, {"member": "Al₃Ti(110)", "rev-vdW-DF2": -0.01, "r²SCAN+rVV10": 0.0, "optB88-vdW": 0.04, "RPBE": 0.05}, {"member": "γ-TiAl(110)", "rev-vdW-DF2": -0.51, "r²SCAN+rVV10": -0.53, "optB88-vdW": -0.45, "RPBE": -0.42}], "agreement": {"margin": 0.05, "all methods but RPBE": {"on_each_member's_sign": {"agree": 3, "disagree": 0, "too_close_to_tell": 1}, "on_each_pair's_order": {"agree": 6, "disagree": 0}}, "all methods": {"on_each_member's_sign": {"agree": 3, "disagree": 0, "too_close_to_tell": 1}, "on_each_pair's_order": {"agree": 5, "disagree": 0, "too_close_to_tell": 1}}, "r²SCAN+rVV10 against rev-vdW-DF2": {"on_each_member's_sign": {"agree": 3, "disagree": 0, "too_close_to_tell": 1}, "on_each_pair's_order": {"agree": 6, "disagree": 0}, "mean_difference": 0.0025, "mean_absolute_difference_as_percent_of_the_mean_size": 8.5, "mean_absolute_difference_in_changes_between_members_as_percent_of_their_mean_size": 8.7}, "optB88-vdW against rev-vdW-DF2": {"on_each_member's_sign": {"agree": 3, "disagree": 0, "too_close_to_tell": 1}, "on_each_pair's_order": {"agree": 6, "disagree": 0}, "mean_difference": 0.0325, "mean_absolute_difference_as_percent_of_the_mean_size": 8.5, "mean_absolute_difference_in_changes_between_members_as_percent_of_their_mean_size": 5.5}, "RPBE against rev-vdW-DF2": {"on_each_member's_sign": {"agree": 3, "disagree": 0, "too_close_to_tell": 1}, "on_each_pair's_order": {"agree": 5, "disagree": 0, "too_close_to_tell": 1}, "mean_difference": 0.02, "mean_absolute_difference_as_percent_of_the_mean_size": 14.4, "mean_absolute_difference_in_changes_between_members_as_percent_of_their_mean_size": 12.6}}}, {"quantity": "the barrier, as the rise from the reactants to the highest of them, the top and the products, in eV", "methods_and_checks": ["Plane-wave PAW DFT. rev-vdW-DF2 made the structures and vibrations, from starts that learned potentials proposed, and r²SCAN+rVV10, optB88-vdW and RPBE are single points on those structures. optB88-vdW is close kin to rev-vdW-DF2, so their agreement shows little, and RPBE has no dispersion, so it binds large fragments too weakly. A star marks what is adsorbed. Each fragment is alone in its cell on a clean face, where a film that grows is crowded and rough. Energies are electronic, with no zero-point energy unless they say so. Against 15 barriers of small molecules on Ru, Rh, Ir and NiAl, derived from measurements (three are those of functionals that match molecular beams, one of them RPBE), the mean absolute error was 0.41 eV (46% of the mean size) in rev-vdW-DF2, 0.50 (55%) in r²SCAN+rVV10, 0.35 (39%) in optB88-vdW and 0.16 (18%) in RPBE. On average rev-vdW-DF2 put the 7 from the gas 0.56 eV (77%) too low, the 5 splittings on the surface 0.29 eV (31%) too low and the 3 recombinations 0.28 eV (22%) too high. In rev-vdW-DF2, 29 differences between them of over 0.2 eV (0.87 on average) were 58% off, and 86% had the right sign. So rev-vdW-DF2 missed our pass mark (0.2 eV and 25%, with differences under 50% off and 85% right in sign). RPBE met it. Trends between faces are barely tested. No measured case had a halogen, a precursor or a large ligand, or was on Mo or a silicide. In all 26 whole reactions that were checked against tabulated enthalpies (of metal halides, carbonyls and RuO₄), all four methods put the way from the gaseous precursor to the film too far uphill, by a mean 1.6 to 1.9 eV a molecule (47% to 57% of the mean size). Their spread doesn't show this error, and how it's shared among the steps is unknown."], "members": [{"member": "Al₃Sc(111)", "rev-vdW-DF2": 0.01, "r²SCAN+rVV10": 0.01, "optB88-vdW": 0.02, "RPBE": 0.01}, {"member": "Al₃Ta(110)", "note": "The minimum just after the top lies 0.20 eV below the products apart, so the way back from there is that much higher.", "rev-vdW-DF2": 0.64, "r²SCAN+rVV10": 0.7, "optB88-vdW": 0.66, "RPBE": 0.61}, {"member": "Al₃Ti(110)", "rev-vdW-DF2": 0.16, "r²SCAN+rVV10": 0.19, "optB88-vdW": 0.21, "RPBE": 0.22}, {"member": "γ-TiAl(110)", "rev-vdW-DF2": 0.02, "r²SCAN+rVV10": 0.05, "optB88-vdW": 0.08, "RPBE": 0.12}], "agreement": {"margin": 0.05, "all methods but RPBE": {"on_each_member's_sign": {"agree": 2, "disagree": 0, "too_close_to_tell": 2}, "on_each_pair's_order": {"agree": 5, "disagree": 0, "too_close_to_tell": 1}}, "all methods": {"on_each_member's_sign": {"agree": 2, "disagree": 0, "too_close_to_tell": 2}, "on_each_pair's_order": {"agree": 5, "disagree": 0, "too_close_to_tell": 1}}, "r²SCAN+rVV10 against rev-vdW-DF2": {"on_each_member's_sign": {"agree": 2, "disagree": 0, "too_close_to_tell": 2}, "on_each_pair's_order": {"agree": 5, "disagree": 0, "too_close_to_tell": 1}, "mean_difference": 0.03, "mean_absolute_difference_as_percent_of_the_mean_size": 14.5, "mean_absolute_difference_in_changes_between_members_as_percent_of_their_mean_size": 8.9}, "optB88-vdW against rev-vdW-DF2": {"on_each_member's_sign": {"agree": 2, "disagree": 0, "too_close_to_tell": 2}, "on_each_pair's_order": {"agree": 5, "disagree": 0, "too_close_to_tell": 1}, "mean_difference": 0.035, "mean_absolute_difference_as_percent_of_the_mean_size": 16.9, "mean_absolute_difference_in_changes_between_members_as_percent_of_their_mean_size": 8.9}, "RPBE against rev-vdW-DF2": {"on_each_member's_sign": {"agree": 2, "disagree": 0, "too_close_to_tell": 2}, "on_each_pair's_order": {"agree": 5, "disagree": 0, "too_close_to_tell": 1}, "mean_difference": 0.0325, "mean_absolute_difference_as_percent_of_the_mean_size": 22.9, "mean_absolute_difference_in_changes_between_members_as_percent_of_their_mean_size": 22.2}}}]}